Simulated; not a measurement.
{"formula": "Rb5Re2N6", "space_group": "C2/c", "property": "Bader charges", "method": {"name": "r²SCAN, with Bader's analysis of the density", "program": "our DFT code", "known_error": "In our tests on over 100 crystals, our DFT code's and VASP's mean charges of an element differed by 0.01 e in the median, and by about 0.3 e at most, in perchlorates, where our DFT code's match a calculation with all the electrons."}, "notes": ["A Bader charge is not an oxidation state: in a salt it's usually smaller, and in an alloy it also counts how the atoms share the space.", "Our own script averages the atoms' charges, and gives any maximum of the density on a bond between two like atoms of a non-metal or metalloid to those atoms.", "The values leave out spin–orbit coupling.", "The remaining notes are on the crystal's structure and ground state.", "r²SCAN can choose the wrong magnetic order, or give one to a crystal that really has none."], "caution": "The crystal's structure or ground state is in some doubt; see the notes after the results.", "values": {"mean_charges_e": {"Rb": 0.82, "Re": 2.03, "N": -1.36}, "mean_basin_volumes_Å3": {"Rb": 28.1, "Re": 14.8, "N": 21.2}}, "structure": {"cell": {"a": 11.382, "b": 6.968, "c": 15.613, "beta": 99.72}, "sites": [["Rb", "4e", 0, 0.075, 0.25], ["Rb", "8f", 0.0631, 0.2396, 0.9927], ["Rb", "8f", 0.1547, 0.479, 0.7067], ["Re", "8f", 0.2259, 0.3486, 0.4232], ["N", "8f", 0.0811, 0.4114, 0.3711], ["N", "8f", 0.1646, 0.077, 0.638], ["N", "8f", 0.2402, 0.0775, 0.4549]], "relaxed_in": "r²SCAN", "starting_structure": "a calculated one from the Alexandria database"}, "ground_state": {"method": "r²SCAN", "program": "our DFT code", "energy_above_hull_meV_per_atom": 37, "magnetic_order": "ferromagnetic", "kind_of_order_is_decided_in_this_method": false}, "notes_on_the_results": {"notes": ["The basins leave out 3% of the cell, where the density is under 0.001 electrons per bohr³.", "The remaining notes are on the crystal's structure and ground state.", "The magnetic order is undecided, since a rougher run with opposed spins, which are slight within the atomic spheres, ended near or below parallel spins and wasn't followed up.", "Where a spin is spread over several atoms, as here, the gap in r²SCAN was typically about half of HSE06's in our tests."]}, "run_times": {"this_property": ["Our DFT code, r²SCAN single point with Bader charges (26 atoms, 72 k-points, spin-polarised): 60 s on 16 vCPUs (Intel Xeon)."]}}